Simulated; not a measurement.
{"material": "amorphous Zr₆₇Y₂₆Si₇ oxynitride with 36% N", "family": "amorphous high-κ oxides", "design": {"base": "Zr", "second": "Y", "second_percent": 26, "third": "Si", "third_percent": 7, "fourth": null, "fourth_percent": 0, "nitrogen": 36}, "nominal_atomic_percent": {"N": 22.07, "O": 39.24, "Si": 2.71, "Y": 10.06, "Zr": 25.92}, "method": "One cell of this glass, which learned potentials quenched from the melt and DFT then relaxed. One cell's values scatter about the glass's. Springs kept the hot anions from pairing. So fast a quench leaves more disorder than a real glass has, and the composition may really crystallise or unmix. VASP then calculated the cells in r²SCAN+rVV10 at one k-point, without spin. A cell counts as relaxed if no force is over 0.15 eV/Å. A learned potential proposes how the ions follow a strain or a field, and directions in which it slides are pinned. That can leave one cell's modulus a fifth too high. The moduli are Voigt's averages, an upper bound. Neighbours are counted within 1.32 times the cation's usual distance to its three nearest anions, and their means are over the cations. The mean bond length averages each kind of bond's median. The formation energy is from the elements' crystals and molecules, whose runs had their own cutoff and k-meshes, with no correction. The electrons' responses are plain r²SCAN's. The spectrum is of independent electrons on a finer mesh, with the empty bands raised by HSE06's shift. Tauc's line is fitted where α is 30,000 to 200,000 per cm, and no gap is given where it ends well below the cells' lowest transitions. The index is at 633 nm, from ε∞ in a finite field, with that spectrum's dispersion.", "check_against_measurements": {"summary": "Against measurements on dense films and bulk glasses of oxides and oxynitrides, this method's mean error, and its root-mean-square error in a change, were: density 1% low and 5% (45 cases); Young's modulus 18% low and 21% (29 cases); index 1% high and 3% (34 cases); dielectric constant κ 3% low and 37% (76 cases); Tauc gap 13% low and 23% (31 cases, and 1 with no value). Over amorphous materials of all sorts, they were 1% high and 2% for 50 bond lengths, and 1% high and 13% for 53 coordination numbers. No formation energy or thermal conductivity was compared.", "properties": {"density": {"bar": "met", "least_change_taken_as_resolved": "12%"}, "Young's modulus": {"bar": "missed, with an error in a change of 21% (23% among films), against a bar of 11% and 64% for predicting no change", "least_change_taken_as_resolved": "26%"}, "refractive index": {"bar": "missed, with an error in a change of 4.1% among films, against a bar of 3.5% and 19% for predicting no change", "least_change_taken_as_resolved": "7%"}, "dielectric constant κ": {"bar": "missed, with an error in a change of 37% (45% among films), against a bar of 15% and 90% for predicting no change", "least_change_taken_as_resolved": "57%"}, "Tauc gap": {"bar": "missed, with an error in a change of 23%, against a bar of 9% and 39% for predicting no change", "least_change_taken_as_resolved": "26%"}, "mean bond length": {"bar": "missed, with an error in a change of 2.7% among films, against a bar of 2% and 22% for predicting no change", "least_change_taken_as_resolved": "4%"}, "mean coordination number": {"bar": "missed, with an error in a change of 13% (15% among films), against a bar of 10% and 69% for predicting no change", "least_change_taken_as_resolved": "17%"}}}, "known_limit": "In the comparison with measurements, five of nine films with much La or Zr had a calculated κ of 1.6 to 1.8 times the measured one, though two of LaLuO₃ had a third too little. So a rise in κ that comes from adding either may not be real.", "atoms_in_the_cell": {"N": 22, "O": 40, "Si": 3, "Y": 10, "Zr": 26}, "density_g_per_cm3": 5.345, "youngs_modulus_gpa": 130.064, "mean_coordination": 6.077, "mean_bond_length_angstrom": 2.201, "formation_energy_ev_per_atom": -2.891, "bulk_modulus_gpa": 123.615, "shear_modulus_gpa": 49.094, "failures": [], "structure_from_the_learned_potential": {"cubic_cell_side_angstrom": 11.042, "positions_angstrom": {"N": [[8.911, 9.898, 4.737], [3.916, 5.895, 4.244], [7.051, 4.299, 7.007], [1.623, 7.598, 1.471], [1.373, 2.911, 9.166], [2.627, 2.13, 1.246], [6.178, 6.954, 5.755], [10.518, 8.651, 9.659], [0.285, 1.004, 6.009], [4.903, 5.358, 0.797], [5.64, 0.989, 3.683], [9.002, 6.796, 5.422], [9.162, 0.411, 8.524], [0.695, 1.236, 3.287], [8.997, 2.083, 3.245], [6.372, 9.364, 4.198], [1.037, 10.378, 8.192], [3.706, 2.996, 3.722], [1.839, 5.975, 6.268], [1.006, 3.775, 4.757], [10.142, 1.373, 0.109], [8.568, 1.357, 5.805]], "O": [[4.125, 8.165, 2.192], [6.366, 8.445, 0.891], [6.832, 9.494, 7.416], [6.429, 1.957, 8.405], [3.907, 3.134, 6.693], [1.365, 9.071, 3.603], [4.524, 10.529, 0.995], [8.144, 4.152, 1.523], [0.283, 9.249, 5.86], [9.515, 5.526, 10.616], [10.721, 6.134, 7.831], [6.255, 3.85, 4.217], [4.089, 5.498, 8.136], [8.985, 7.454, 1.761], [3.813, 8.387, 10.727], [8.707, 10.064, 10.84], [4.208, 9.372, 7.763], [6.551, 10.58, 9.735], [10.743, 3.72, 1.933], [6.476, 4.364, 9.994], [4.194, 3.277, 9.956], [7.657, 7.243, 9.583], [2.575, 5.132, 2.185], [3.691, 8.484, 4.888], [3.614, 0.617, 8.87], [6.507, 6.092, 3.002], [5.639, 0.606, 6.159], [3.205, 10.895, 3.263], [0.436, 6.49, 3.933], [2.165, 7.721, 8.467], [9.822, 3.791, 6.562], [10.346, 9.759, 1.927], [7.955, 0.129, 2.066], [8.944, 3.249, 9.245], [1.377, 5.65, 10.548], [5.545, 2.728, 1.089], [9.219, 8.766, 7.358], [1.771, 10.828, 10.722], [9.26, 4.523, 4.039], [3.01, 0.322, 5.805]], "Si": [[4.813, 8.926, 0.881], [9.183, 3.68, 2.627], [5.267, 3.92, 11.032]], "Y": [[8.689, 5.526, 8.612], [3.907, 7.336, 6.844], [7.938, 1.239, 10.331], [10.741, 7.181, 0.281], [1.806, 5.223, 8.468], [1.945, 1.443, 7.349], [10.296, 8.331, 3.849], [10.618, 3.53, 10.646], [2.06, 9.809, 1.636], [7.402, 6.034, 0.736]], "Zr": [[10.116, 0.779, 2.029], [2.918, 6.373, 0.544], [5.395, 3.941, 8.162], [7.69, 8.475, 5.828], [2.705, 9.641, 9.125], [4.358, 1.307, 2.13], [1.625, 3.149, 2.733], [10.742, 10.738, 9.833], [8.292, 2.533, 7.45], [8.162, 9.304, 1.497], [1.415, 10.845, 4.681], [4.617, 10.426, 4.754], [7.452, 5.392, 5.152], [2.247, 7.14, 3.495], [8.089, 9.125, 9.07], [10.312, 2.43, 4.923], [10.818, 5.472, 5.644], [0.243, 8.233, 7.745], [7.67, 0.413, 4.138], [9.811, 10.777, 6.593], [4.806, 4.673, 2.823], [2.652, 1.851, 10.313], [5.527, 10.993, 8.097], [2.833, 4.45, 5.367], [5.209, 2.43, 5.076], [5.423, 7.552, 3.916]]}}, "structure_relaxed_by_dft": {"cubic_cell_side_angstrom": 11.008, "positions_angstrom": {"N": [[8.866, 9.936, 4.652], [3.97, 5.892, 4.344], [7.082, 4.397, 7.06], [1.485, 7.524, 1.488], [1.325, 2.896, 9.153], [2.788, 2.276, 1.261], [6.19, 7.013, 5.704], [10.411, 8.714, 9.609], [0.344, 0.991, 6.024], [4.896, 5.124, 0.906], [5.61, 1.032, 3.495], [8.975, 6.822, 5.432], [9.119, 0.419, 8.563], [0.78, 1.219, 3.309], [9.04, 2.079, 3.33], [6.434, 9.316, 3.783], [1.06, 10.336, 8.175], [3.622, 3.092, 3.899], [1.786, 6.299, 5.976], [1.072, 3.786, 4.963], [10.1, 1.384, 0.164], [8.601, 1.395, 5.87]], "O": [[4.014, 7.926, 2.155], [6.248, 8.192, 0.874], [6.839, 9.477, 7.38], [6.331, 2.008, 8.226], [3.95, 2.925, 6.726], [1.427, 8.959, 3.705], [4.553, 10.3, 0.895], [8.163, 4.063, 1.51], [0.258, 9.284, 5.83], [9.426, 5.581, 10.64], [10.729, 6.147, 7.795], [6.233, 3.767, 4.327], [3.849, 5.314, 7.586], [8.867, 7.57, 1.852], [3.723, 8.165, 10.646], [8.478, 9.925, 10.987], [4.204, 9.375, 7.753], [6.501, 10.629, 9.652], [10.759, 3.686, 2.018], [6.415, 4.44, 9.897], [4.108, 3.407, 9.828], [7.602, 7.249, 9.512], [2.535, 5.152, 2.356], [3.789, 8.511, 4.837], [3.625, 0.641, 8.85], [6.54, 5.978, 3.04], [5.844, 0.47, 5.925], [3.23, 10.814, 3.122], [0.258, 6.431, 3.778], [2.151, 7.691, 8.433], [9.773, 3.832, 6.592], [10.57, 9.768, 1.887], [7.971, 0.237, 2.041], [8.881, 3.272, 9.319], [1.299, 5.578, 10.53], [5.726, 2.35, 0.599], [9.203, 8.776, 7.324], [1.815, 10.829, 10.725], [9.214, 4.528, 4.058], [3.14, 0.355, 5.71]], "Si": [[4.699, 8.68, 0.844], [9.188, 3.652, 2.665], [5.273, 3.811, 10.936]], "Y": [[8.644, 5.557, 8.576], [3.927, 7.41, 6.755], [7.824, 1.222, 10.547], [10.572, 7.295, 0.324], [1.694, 5.319, 8.445], [2.033, 1.494, 7.305], [10.265, 8.347, 3.761], [10.555, 3.592, 10.698], [1.883, 9.701, 1.665], [7.34, 5.958, 0.731]], "Zr": [[10.121, 0.761, 2.056], [2.784, 6.276, 0.662], [5.379, 3.92, 8.081], [7.711, 8.475, 5.788], [2.731, 9.633, 9.137], [4.437, 1.115, 1.88], [1.7, 3.094, 2.847], [10.718, 10.774, 9.811], [8.29, 2.553, 7.528], [7.785, 9.268, 1.743], [1.474, 10.801, 4.695], [4.677, 10.371, 4.544], [7.448, 5.376, 5.156], [2.18, 7.015, 3.666], [8.072, 9.146, 9.101], [10.322, 2.467, 5.017], [10.805, 5.532, 5.575], [0.26, 8.289, 7.68], [7.662, 0.551, 4.159], [9.775, 10.785, 6.605], [4.769, 4.618, 2.941], [2.654, 1.904, 10.277], [5.543, 10.988, 7.976], [2.924, 4.54, 5.562], [5.112, 2.329, 5.06], [5.449, 7.491, 3.836]]}}, "run_times": ["melt and quench on the learned potential PET-MAD-S 1.6 (with VASP's single points, to correct its pressure), 6 runs (98 to 101 atoms): 3,430 to 10,689 s each on 4 vCPUs (AMD EPYC, Intel Xeon).", "r²SCAN+rVV10 relaxation in VASP, 6 runs (98 to 101 atoms): 411 to 805 s each on 16 vCPUs (AMD EPYC, Intel Xeon).", "r²SCAN response to a field in VASP, 4 runs (98 to 101 atoms): 1,677 to 2,400 s each on 16 vCPUs (AMD EPYC, Intel Xeon).", "r²SCAN+rVV10 force constants in VASP, 4 runs (98 to 101 atoms): 507 to 832 s each on 16 vCPUs (AMD EPYC, Intel Xeon).", "r²SCAN+rVV10 elastic constants in VASP, 6 runs (98 to 101 atoms): 673 to 1,143 s each on 16 vCPUs (AMD EPYC, Intel Xeon).", "HSE06 levels in VASP, 4 runs (98 to 101 atoms): 284 to 356 s each on 16 vCPUs (AMD EPYC).", "r²SCAN optical spectrum in VASP, 4 runs (98 to 101 atoms): 607 to 1,827 s each on 16 vCPUs (AMD EPYC, Intel Xeon)."]}